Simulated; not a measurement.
{"subject": "A step of wet etching: the Si–Si bond of SiH₂(OH)–Si(SiH₃)(GeH₃)₂, attacked in water by water, with 3 further water molecules", "context": "The cluster is a free molecule that stands for one site of SiGe, with no lattice to hold it. The etchant is met in rinses and every aqueous bath. Clusters and etchants are crossed systematically, so this needn't be a workable etch, and one step's rate isn't a film's etch rate.", "cluster_smiles": "O[SiH2:1][Si:2]([SiH3])([GeH3])[GeH3]", "etchant_smiles": "[OH2:3]", "numbered_atoms": "1 is the centre, 2 leaves it, and 3 or an atom like it attacks. Protons on N, O, S and halogens are free to move, so the names are of the starting forms.", "total_charge": 0, "method": {"search": "A learned potential (OrbMol-v2), with a correction for the solvent that we fitted to DFT, searched at random for the complexes, intermediates and saddles, with protons passing directly or by way of the other molecules. It kept only paths on which the named etchant breaks the named bond, though a water may bind the centre too, and which leave the cluster's other bonds whole. So an attack by another of the molecules, on another bond or on a capping group may be faster. Most of that search ran on a quicker network that we taught to copy the potential, which then refined the lowest. All structures are closed shells, so no path by way of radicals, or of the solid's own electrons and holes, was searched.", "structures_and_vibrations": "B3LYP-D4 in PySCF, in a C-PCM continuum of water with SMD's radii (but at least 2 Å for metals), then converged the lowest candidates, followed each saddle downhill to both its ends by relaxations in short steps, and gave the vibrations, by differences of its forces. Its basis is def2-SVP on H to F, and def2-TZVP on heavier atoms without the main groups' f functions, with diffuse functions on N, chalcogens and halogens. Every structure, vibration and energy here is from DFT or beyond. ", "energies": "Final energies are single points by PySCF, in the def2-TZVPD basis with density fitting, in SMD's continuum of water at 25 °C, with SMD18's radii for Br and I and at least 2 Å for each metal. Elements past Kr have def2's scalar-relativistic core potentials, and there is no other relativity, no spin–orbit coupling and no counterpoise correction. The second continuum is C-PCM, with 1.2 times the van der Waals radii (1.32 Å for H, and at least 2.4 Å for metals) and no surface tensions. The values in a vacuum are on the same structures. There most ions with two or more negative charges don't bind their last electrons, which only the basis holds in. CCSD(T) is a composite estimate of its basis limit in a vacuum, with ωB97M-V's solvation energy added: Hartree–Fock in quadruple zeta, MP2's correlation extrapolated from triple and quadruple zeta (both by PySCF), and Psi4's DLPNO-CCSD(T) less its local MP2 in triple zeta, with its normal cut-offs, but for a tight one on pairs and looser ones on triples. The bases are jun-cc-pV(n+d)Z for H, B to F and Al to Cl, cc-pwCVnZ for the d block, and aug-cc-pwCVnZ less its highest diffuse shell for the heavier p block, with core potentials from Cu on. The d block's outer cores and the heavier p block's d shells are correlated, and other cores are frozen. On 14 small reactions of ours, the local approximation was 0.014 eV (0.6% of their mean size) from canonical CCSD(T) on average, and at most 0.04 eV (3%), and bound every complex a little too weakly.", "charges_and_bond_orders": "Charges, Wiberg's bond orders (both in intrinsic atomic orbitals) and frontier levels are ωB97M-V's in SMD. Atoms are numbered by their lines in that point's own structure, and angles are in degrees.", "free_energies": "A free energy adds to each method's energy the zero-point and thermal terms of a rigid rotor and harmonic oscillator, with Grimme's free-rotor entropy for soft modes, at 1 mol/L. Each state is the lowest arrangement that was found for it, with no symmetry number or entropy of conformers, so values are for one bond. Changes of conformer and of hydrogen bonds, the moves of protons away from an intermediate's centre or within the reactants' and products' complexes, and a metal's uptake of water are all taken to be fast.", "barriers_and_rates": "The barrier is the largest rise in free energy along the path, from the separate reactants, their complex, or any intermediate that is reached before that rise's top. B3LYP-D4, with estimated thermal terms, judges which minima off the path are so reached. But where such a minimum seemed deep enough to raise the barrier, and its way in lay within about 30 kJ/mol of that top, ωB97M-V at 25 °C settles it for all methods. Every method's barrier is along the path that is lowest by ωB97M-V, which needn't be its own lowest. Rates are Eyring's, with no tunnelling or recrossing. The continuum is that of pure water at 25 °C at every temperature, which is a rough stand-in for a hot or concentrated bath, and its own entropy is counted in the energy. Bringing molecules together costs a gas's entropy here, so a barrier from the separate reactants probably grows too fast with temperature, by roughly 15 kJ/mol in 100 K, and these rates give no reliable activation energy."}, "known_errors": "These calculations missed their check against measurements, in every method. On 31 measured rates of molecules in water, ωB97M-V's barriers are 13 kJ/mol (17%) off on average, which is over a hundredfold in rate. It orders 49 of 53 clearly different pairs of molecules' rates rightly, but its differences are about as far off as the measured ones are large. Against 19 etch rates of Si, Ge and their compounds, each taken as one site's barrier, it's 27 kJ/mol (30%) off, and orders only 16 of 21 clear pairs rightly, so it doesn't predict selectivities. Its 22 activation energies are 30 kJ/mol (51%) too low on average. No molecule tested an oxidation, fluoride's attack on Si, or any bond of Si or Ge but Si–O, and nothing tested HfO₂, ZrO₂, a low-k film or any III–V compound but AlN. For Si–Si and Si–H bonds, ωB97M-V's barriers are 4 kJ/mol (5%) off on average against five etch rates of silicon, in baths with no oxidant. In our own tests, three new searches in place of the one, with an earlier and less thorough way of following them up, moved 102 barriers by 4 kJ/mol (6%) on average, 13 of them by over 10, and by at most 26. Converging and vibrating the structures again in a triple-zeta basis on every atom moved 21 smaller cases' barriers by 1.2 kJ/mol (1.4%) on average, and by at most 4. The forces leave out the grid's response. Adding it, on a finer grid, moved 34 structures' free energies by 0.3 kJ/mol on average (0.4% of a typical barrier), and by at most 3.", "separate_reactants": {"about": "The zero of every level is the cluster alone at 1 mol/L, and the etchant together with its waters at 13.8 mol/L, which is pure water's 55.3 shared among such clusters, each in the continuum.", "cluster": {"centre": "Si2", "centre's_charge": 0.91, "centre's_neighbours": [{"atoms": "Si2–Si3", "group": "Si(Ge)(Ge)(Si), which leaves", "length_ang": 2.343, "bond_order": 0.95, "charge": -0.16}, {"atoms": "Si2–O1", "group": "OH", "length_ang": 1.67, "bond_order": 0.75, "charge": -0.91, "hydrogen_bonds_accepted": 0, "angle_from_the_leaving_atom": 111}, {"atoms": "Si2–H8", "group": "H", "length_ang": 1.483, "bond_order": 0.93, "charge": -0.15, "angle_from_the_leaving_atom": 112}, {"atoms": "Si2–H9", "group": "H", "length_ang": 1.49, "bond_order": 0.9, "charge": -0.17, "angle_from_the_leaving_atom": 110}], "highest_filled_eV": -9.358, "lowest_empty_eV": 0.706, "imaginary_modes_counted_as_real_per_cm": ["20i"]}, "etchant_with_its_waters": {"molecules": "4 H₂O", "highest_filled_eV": -11.552}}, "mechanism": "direct: no adduct of the new group was found to lie on the path", "lowest_path_found": [{"point": "the reactants' complex", "molecules": "Ge₂Si₃H₁₂O + 4 H₂O", "free_energy_at_25_C_kJ_per_mol": {"ωB97M-V": 16.1, "PBE0-D3(BJ)": 10.4, "r²SCAN-D4": 12.7, "LC-ωPBE-D3(BJ)": 15.0, "ωB97M-V in C-PCM": 26.1}, "energy_without_thermal_terms_by_ωB97M-V_kJ_per_mol": -39.9, "centre": "Si2", "centre's_charge": 0.89, "centre's_neighbours": [{"atoms": "Si2–Si3", "group": "Si(Ge)(Ge)(Si), which leaves", "length_ang": 2.344, "bond_order": 0.94, "charge": -0.16}, {"atoms": "Si2–O1", "group": "OH", "length_ang": 1.664, "bond_order": 0.75, "charge": -0.9, "hydrogen_bonds_accepted": 1, "angle_from_the_leaving_atom": 112}, {"atoms": "Si2–H12", "group": "H", "length_ang": 1.485, "bond_order": 0.93, "charge": -0.15, "angle_from_the_leaving_atom": 110}, {"atoms": "Si2–H13", "group": "H", "length_ang": 1.49, "bond_order": 0.91, "charge": -0.17, "angle_from_the_leaving_atom": 110}]}, {"point": "saddle 1", "what": "Between the two ends of its descents, Si2–O7 forms, Si2–Si3 breaks, H28 moves from O10 to O8 and H29 moves from O7 to O10.", "unstable_mode_per_cm": "85i", "that_mode_mostly_changes": ["Si2–Si3", "O7–H29", "O8–H28"], "free_energy_at_25_C_kJ_per_mol": {"ωB97M-V": 83.2, "PBE0-D3(BJ)": 76.6, "r²SCAN-D4": 72.3, "LC-ωPBE-D3(BJ)": 94.4, "ωB97M-V in C-PCM": 89.1}, "energy_without_thermal_terms_by_ωB97M-V_kJ_per_mol": 29.7, "centre": "Si2", "centre's_charge": 1.17, "centre's_neighbours": [{"atoms": "Si2–Si3", "group": "Si(Ge)(Ge)(Si), which leaves", "length_ang": 2.772, "bond_order": 0.51, "charge": -0.3}, {"atoms": "Si2–O1", "group": "OH", "length_ang": 1.692, "bond_order": 0.68, "charge": -0.88, "hydrogen_bonds_accepted": 1, "angle_from_the_leaving_atom": 89}, {"atoms": "Si2–O7", "group": "OH", "length_ang": 1.766, "bond_order": 0.53, "charge": -0.84, "hydrogen_bonds_accepted": 1, "angle_from_the_leaving_atom": 169}, {"atoms": "Si2–H12", "group": "H", "length_ang": 1.478, "bond_order": 0.87, "charge": -0.19, "angle_from_the_leaving_atom": 90}, {"atoms": "Si2–H13", "group": "H", "length_ang": 1.48, "bond_order": 0.85, "charge": -0.2, "angle_from_the_leaving_atom": 79}], "other_changing_bonds": [{"atoms": "O7–H29", "length_ang": 1.384, "bond_order": 0.27}, {"atoms": "O8–H28", "length_ang": 1.458, "bond_order": 0.23}, {"atoms": "O10–H28", "length_ang": 1.054, "bond_order": 0.6}, {"atoms": "O10–H29", "length_ang": 1.082, "bond_order": 0.56}]}, {"point": "intermediate 1", "what": "an intermediate with the bond broken and a new group on the centre", "molecules": "Ge₂Si₂H₉⁻ + SiH₄O₂ + H₃O⁺ + 2 H₂O", "free_energy_at_25_C_kJ_per_mol": {"ωB97M-V": 55.2, "PBE0-D3(BJ)": 52.8, "r²SCAN-D4": 48.2, "LC-ωPBE-D3(BJ)": 75.9, "ωB97M-V in C-PCM": 60.8}, "energy_without_thermal_terms_by_ωB97M-V_kJ_per_mol": 0.8, "centre": "Si2", "centre's_charge": 1.38, "centre's_neighbours": [{"atoms": "Si2–Si3", "group": "Si(Ge)(Ge)(Si), which leaves", "length_ang": 4.816, "bond_order": 0, "charge": -0.4}, {"atoms": "Si2–O1", "group": "OH", "length_ang": 1.656, "bond_order": 0.74, "charge": -0.87, "hydrogen_bonds_accepted": 1, "angle_from_the_leaving_atom": 59}, {"atoms": "Si2–O8", "group": "OH", "length_ang": 1.655, "bond_order": 0.74, "charge": -0.87, "hydrogen_bonds_accepted": 1, "angle_from_the_leaving_atom": 58}, {"atoms": "Si2–H12", "group": "H", "length_ang": 1.471, "bond_order": 0.9, "charge": -0.18, "angle_from_the_leaving_atom": 138}, {"atoms": "Si2–H13", "group": "H", "length_ang": 1.478, "bond_order": 0.88, "charge": -0.19, "angle_from_the_leaving_atom": 108}], "imaginary_modes_counted_as_real_per_cm": ["50i"]}, {"point": "saddle 2", "what": "Between the two ends of its descents, H30 moves from O10 to Si3.", "unstable_mode_per_cm": "780i", "that_mode_mostly_changes": ["O10–H30", "Si3–H30"], "free_energy_at_25_C_kJ_per_mol": {"ωB97M-V": 55.6, "PBE0-D3(BJ)": 51.3, "r²SCAN-D4": 42.9, "LC-ωPBE-D3(BJ)": 71.2, "ωB97M-V in C-PCM": 59.0}, "energy_without_thermal_terms_by_ωB97M-V_kJ_per_mol": 9.1, "centre": "Si2", "centre's_charge": 1.39, "centre's_neighbours": [{"atoms": "Si2–Si3", "group": "Si(Ge)(Ge)(Si), which leaves", "length_ang": 4.816, "bond_order": 0, "charge": -0.3}, {"atoms": "Si2–O1", "group": "OH", "length_ang": 1.655, "bond_order": 0.74, "charge": -0.87, "hydrogen_bonds_accepted": 1, "angle_from_the_leaving_atom": 58}, {"atoms": "Si2–O7", "group": "OH", "length_ang": 1.655, "bond_order": 0.74, "charge": -0.87, "hydrogen_bonds_accepted": 1, "angle_from_the_leaving_atom": 58}, {"atoms": "Si2–H12", "group": "H", "length_ang": 1.478, "bond_order": 0.88, "charge": -0.2, "angle_from_the_leaving_atom": 109}, {"atoms": "Si2–H13", "group": "H", "length_ang": 1.471, "bond_order": 0.9, "charge": -0.18, "angle_from_the_leaving_atom": 136}], "other_changing_bonds": [{"atoms": "Si3–H30", "length_ang": 1.896, "bond_order": 0.46}, {"atoms": "O10–H30", "length_ang": 1.192, "bond_order": 0.45}]}, {"point": "the products' complex", "molecules": "Ge₂Si₂H₁₀ + SiH₄O₂ + 3 H₂O", "free_energy_at_25_C_kJ_per_mol": {"ωB97M-V": -73.6, "PBE0-D3(BJ)": -54.3, "r²SCAN-D4": -66.2, "LC-ωPBE-D3(BJ)": -62.0, "ωB97M-V in C-PCM": -65.7}, "energy_without_thermal_terms_by_ωB97M-V_kJ_per_mol": -120.6, "centre": "Si2", "centre's_charge": 1.37, "centre's_neighbours": [{"atoms": "Si2–Si3", "group": "SiH(Ge)(Ge)(Si), which leaves", "length_ang": 4.669, "bond_order": 0, "charge": 0.08}, {"atoms": "Si2–O1", "group": "OH", "length_ang": 1.663, "bond_order": 0.72, "charge": -0.88, "hydrogen_bonds_accepted": 1}, {"atoms": "Si2–O8", "group": "OH", "length_ang": 1.634, "bond_order": 0.8, "charge": -0.94, "hydrogen_bonds_accepted": 0}, {"atoms": "Si2–H12", "group": "H", "length_ang": 1.477, "bond_order": 0.89, "charge": -0.2}, {"atoms": "Si2–H13", "group": "H", "length_ang": 1.479, "bond_order": 0.88, "charge": -0.2}]}], "barrier": {"at_25_C_kJ_per_mol": {"ωB97M-V": 83.2, "PBE0-D3(BJ)": 76.6, "r²SCAN-D4": 72.3, "LC-ωPBE-D3(BJ)": 94.4, "ωB97M-V in C-PCM": 89.1}, "range_over_the_methods_kJ_per_mol": 22.1, "that_range_as_percent_of_ωB97M-V's_barrier": 27, "by_ωB97M-V_it_runs": "from the separate reactants to saddle 1", "its_parts_by_ωB97M-V_kJ_per_mol": {"energy_in_a_vacuum": 54.6, "the_continuum": -25.0, "zero_point_energy": 4.1, "thermal_enthalpy": -4.2, "minus_T_times_entropy": 53.6}, "the_same_rise_by_the_structures'_B3LYP-D4_kJ_per_mol": 98.9}, "rates": [{"celsius": 25, "barrier_by_ωB97M-V_kJ_per_mol": 83.2, "log10_of_the_rate_per_second_in_pure_water": {"ωB97M-V": -1.8, "PBE0-D3(BJ)": -0.6, "r²SCAN-D4": 0.1, "LC-ωPBE-D3(BJ)": -3.7, "ωB97M-V in C-PCM": -2.8}}, {"celsius": 80, "barrier_by_ωB97M-V_kJ_per_mol": 93.5, "log10_of_the_rate_per_second_in_pure_water": {"ωB97M-V": -1.0, "PBE0-D3(BJ)": 0.0, "r²SCAN-D4": 0.7, "LC-ωPBE-D3(BJ)": -2.6, "ωB97M-V in C-PCM": -1.8}}, {"celsius": 160, "barrier_by_ωB97M-V_kJ_per_mol": 108.5, "log10_of_the_rate_per_second_in_pure_water": {"ωB97M-V": -0.1, "PBE0-D3(BJ)": 0.7, "r²SCAN-D4": 1.2, "LC-ωPBE-D3(BJ)": -1.5, "ωB97M-V in C-PCM": -0.8}}], "another_path": {"mechanism": "associative: the centre takes a new group, and the bond breaks afterwards", "points": ["the reactants' complex", {"point": "saddle 3", "what": "Between the two ends of its descents, Si2–O10 forms, H24 moves from O7 to O9 and H29 moves from O10 to O7.", "unstable_mode_per_cm": "687i", "that_mode_mostly_changes": ["O9–H24", "O7–H24"], "free_energy_at_25_C_kJ_per_mol": {"ωB97M-V": 86.5, "PBE0-D3(BJ)": 76.7, "r²SCAN-D4": 70.2, "LC-ωPBE-D3(BJ)": 84.3, "ωB97M-V in C-PCM": 97.2}, "energy_without_thermal_terms_by_ωB97M-V_kJ_per_mol": 35.5, "note": "By ωB97M-V, with the thermal terms, it lies under a neighbouring minimum, and so is no barrier from that side.", "centre": "Si2", "centre's_charge": 0.98, "centre's_neighbours": [{"atoms": "Si2–Si3", "group": "Si(Ge)(Ge)(Si), which leaves", "length_ang": 2.372, "bond_order": 0.87, "charge": -0.15}, {"atoms": "Si2–O1", "group": "OH", "length_ang": 1.731, "bond_order": 0.63, "charge": -0.87, "hydrogen_bonds_accepted": 1, "angle_from_the_leaving_atom": 121}, {"atoms": "Si2–O10", "group": "OH", "length_ang": 1.846, "bond_order": 0.43, "charge": -0.88, "hydrogen_bonds_accepted": 1, "angle_from_the_leaving_atom": 93}, {"atoms": "Si2–H12", "group": "H", "length_ang": 1.56, "bond_order": 0.77, "charge": -0.29, "angle_from_the_leaving_atom": 90}, {"atoms": "Si2–H13", "group": "H", "length_ang": 1.502, "bond_order": 0.86, "charge": -0.21, "angle_from_the_leaving_atom": 115}], "other_changing_bonds": [{"atoms": "O7–H24", "length_ang": 1.199, "bond_order": 0.43}, {"atoms": "O7–H29", "length_ang": 1.055, "bond_order": 0.61}, {"atoms": "O9–H24", "length_ang": 1.22, "bond_order": 0.41}, {"atoms": "O10–H29", "length_ang": 1.457, "bond_order": 0.24}]}, {"point": "intermediate 2", "what": "an adduct", "molecules": "Ge₂Si₃H₁₃O₂⁻ + H₃O⁺ + 2 H₂O", "free_energy_at_25_C_kJ_per_mol": {"ωB97M-V": 87.7, "PBE0-D3(BJ)": 80.3, "r²SCAN-D4": 75.2, "LC-ωPBE-D3(BJ)": 87.7, "ωB97M-V in C-PCM": 98.6}, "energy_without_thermal_terms_by_ωB97M-V_kJ_per_mol": 28.5, "centre": "Si2", "centre's_charge": 0.98, "centre's_neighbours": [{"atoms": "Si2–Si3", "group": "Si(Ge)(Ge)(Si), which leaves", "length_ang": 2.373, "bond_order": 0.87, "charge": -0.15}, {"atoms": "Si2–O1", "group": "OH", "length_ang": 1.814, "bond_order": 0.47, "charge": -0.91, "hydrogen_bonds_accepted": 1, "angle_from_the_leaving_atom": 94}, {"atoms": "Si2–O7", "group": "OH", "length_ang": 1.746, "bond_order": 0.6, "charge": -0.84, "hydrogen_bonds_accepted": 1, "angle_from_the_leaving_atom": 121}, {"atoms": "Si2–H12", "group": "H", "length_ang": 1.504, "bond_order": 0.86, "charge": -0.21, "angle_from_the_leaving_atom": 115}, {"atoms": "Si2–H13", "group": "H", "length_ang": 1.561, "bond_order": 0.77, "charge": -0.29, "angle_from_the_leaving_atom": 90}]}, {"point": "saddle 4", "what": "Between the two ends of its descents, H24 moves from O7 to O1.", "unstable_mode_per_cm": "478i", "that_mode_mostly_changes": ["O7–H24", "O1–H24"], "free_energy_at_25_C_kJ_per_mol": {"ωB97M-V": 88.3, "PBE0-D3(BJ)": 82.2, "r²SCAN-D4": 74.3, "LC-ωPBE-D3(BJ)": 88.5, "ωB97M-V in C-PCM": 94.3}, "energy_without_thermal_terms_by_ωB97M-V_kJ_per_mol": 33.0, "centre": "Si2", "centre's_charge": 0.95, "centre's_neighbours": [{"atoms": "Si2–Si3", "group": "Si(Ge)(Ge)(Si), which leaves", "length_ang": 2.365, "bond_order": 0.89, "charge": -0.15}, {"atoms": "Si2–O1", "group": "OH₂", "length_ang": 1.789, "bond_order": 0.54, "charge": -0.74, "hydrogen_bonds_accepted": 0, "angle_from_the_leaving_atom": 120}, {"atoms": "Si2–O9", "group": "OH", "length_ang": 1.81, "bond_order": 0.47, "charge": -0.87, "hydrogen_bonds_accepted": 2, "angle_from_the_leaving_atom": 95}, {"atoms": "Si2–H12", "group": "H", "length_ang": 1.5, "bond_order": 0.87, "charge": -0.2, "angle_from_the_leaving_atom": 116}, {"atoms": "Si2–H13", "group": "H", "length_ang": 1.545, "bond_order": 0.79, "charge": -0.27, "angle_from_the_leaving_atom": 91}], "other_changing_bonds": [{"atoms": "O1–H24", "length_ang": 1.171, "bond_order": 0.45}, {"atoms": "O7–H24", "length_ang": 1.248, "bond_order": 0.38}]}, {"point": "intermediate 3", "what": "an adduct", "molecules": "Ge₂Si₃H₁₄O₂ + 3 H₂O", "free_energy_at_25_C_kJ_per_mol": {"ωB97M-V": 82.1, "PBE0-D3(BJ)": 80.6, "r²SCAN-D4": 77.3, "LC-ωPBE-D3(BJ)": 84.4, "ωB97M-V in C-PCM": 86.9}, "energy_without_thermal_terms_by_ωB97M-V_kJ_per_mol": 26.0, "centre": "Si2", "centre's_charge": 0.96, "centre's_neighbours": [{"atoms": "Si2–Si3", "group": "Si(Ge)(Ge)(Si), which leaves", "length_ang": 2.362, "bond_order": 0.89, "charge": -0.15}, {"atoms": "Si2–O1", "group": "OH₂", "length_ang": 1.828, "bond_order": 0.49, "charge": -0.71, "hydrogen_bonds_accepted": 0, "angle_from_the_leaving_atom": 121}, {"atoms": "Si2–O10", "group": "OH", "length_ang": 1.775, "bond_order": 0.52, "charge": -0.91, "hydrogen_bonds_accepted": 1, "angle_from_the_leaving_atom": 92}, {"atoms": "Si2–H12", "group": "H", "length_ang": 1.499, "bond_order": 0.88, "charge": -0.2, "angle_from_the_leaving_atom": 121}, {"atoms": "Si2–H13", "group": "H", "length_ang": 1.544, "bond_order": 0.77, "charge": -0.28, "angle_from_the_leaving_atom": 90}]}, {"point": "saddle 5", "what": "Between the two ends of its descents, Si2–Si3 breaks and H25 moves from O8 to O9.", "unstable_mode_per_cm": "547i", "that_mode_mostly_changes": ["O9–H25", "O8–H25"], "free_energy_at_25_C_kJ_per_mol": {"ωB97M-V": 87.0, "PBE0-D3(BJ)": 81.6, "r²SCAN-D4": 76.5, "LC-ωPBE-D3(BJ)": 99.1, "ωB97M-V in C-PCM": 89.8}, "energy_without_thermal_terms_by_ωB97M-V_kJ_per_mol": 42.9, "centre": "Si2", "centre's_charge": 1.19, "centre's_neighbours": [{"atoms": "Si2–Si3", "group": "Si(Ge)(Ge)(Si), which leaves", "length_ang": 2.8, "bond_order": 0.49, "charge": -0.29}, {"atoms": "Si2–O1", "group": "OH", "length_ang": 1.728, "bond_order": 0.59, "charge": -0.9, "hydrogen_bonds_accepted": 1, "angle_from_the_leaving_atom": 176}, {"atoms": "Si2–O8", "group": "OH₂", "length_ang": 1.716, "bond_order": 0.62, "charge": -0.78, "hydrogen_bonds_accepted": 0, "angle_from_the_leaving_atom": 89}, {"atoms": "Si2–H12", "group": "H", "length_ang": 1.476, "bond_order": 0.86, "charge": -0.2, "angle_from_the_leaving_atom": 83}, {"atoms": "Si2–H13", "group": "H", "length_ang": 1.479, "bond_order": 0.86, "charge": -0.2, "angle_from_the_leaving_atom": 81}], "other_changing_bonds": [{"atoms": "O8–H25", "length_ang": 1.204, "bond_order": 0.41}, {"atoms": "O9–H25", "length_ang": 1.213, "bond_order": 0.41}]}, "intermediate 1", "saddle 2", "the products' complex"], "barrier_at_25_C_kJ_per_mol": {"ωB97M-V": 88.3, "PBE0-D3(BJ)": 82.2, "r²SCAN-D4": 77.3, "LC-ωPBE-D3(BJ)": 99.1, "ωB97M-V in C-PCM": 98.6}}, "a_third_path": {"mechanism": "associative: the centre takes a new group, and the bond breaks afterwards", "points": ["the reactants' complex", "saddle 3", "intermediate 2", {"point": "saddle 6", "what": "Between the two ends of its descents, Si2–Si3 breaks.", "unstable_mode_per_cm": "16, which isn't imaginary", "that_mode_mostly_changes": ["Si2–Si3"], "free_energy_at_25_C_kJ_per_mol": {"ωB97M-V": 89.1, "PBE0-D3(BJ)": 82.0, "r²SCAN-D4": 78.1, "LC-ωPBE-D3(BJ)": 98.7, "ωB97M-V in C-PCM": 93.4}, "energy_without_thermal_terms_by_ωB97M-V_kJ_per_mol": 32.0, "centre": "Si2", "centre's_charge": 1.12, "centre's_neighbours": [{"atoms": "Si2–Si3", "group": "Si(Ge)(Ge)(Si), which leaves", "length_ang": 2.625, "bond_order": 0.61, "charge": -0.25}, {"atoms": "Si2–O1", "group": "OH", "length_ang": 1.722, "bond_order": 0.63, "charge": -0.85, "hydrogen_bonds_accepted": 1, "angle_from_the_leaving_atom": 90}, {"atoms": "Si2–O7", "group": "OH", "length_ang": 1.762, "bond_order": 0.55, "charge": -0.9, "hydrogen_bonds_accepted": 1, "angle_from_the_leaving_atom": 174}, {"atoms": "Si2–H12", "group": "H", "length_ang": 1.487, "bond_order": 0.86, "charge": -0.21, "angle_from_the_leaving_atom": 88}, {"atoms": "Si2–H13", "group": "H", "length_ang": 1.488, "bond_order": 0.85, "charge": -0.21, "angle_from_the_leaving_atom": 84}]}, "intermediate 1", "saddle 2", "the products' complex"], "barrier_at_25_C_kJ_per_mol": {"ωB97M-V": 89.1, "PBE0-D3(BJ)": 82.0, "r²SCAN-D4": 78.1, "LC-ωPBE-D3(BJ)": 98.7, "ωB97M-V in C-PCM": 98.6}}, "net_reaction": {"about": "That bond's reaction with the neutral reagent, between separate molecules in the continuum with no explicit water, each at 1 mol/L but for water, which is pure. Against eight measured equilibria, ωB97M-V's net reactions are 28 kJ/mol (109%) too favourable for the four in which HF replaces a borate's OH, and 6 (47%) off on average for the rest.", "smiles": "O + O[SiH2][Si]([SiH3])([GeH3])[GeH3] >> O[SiH2]O + [SiH3][SiH]([GeH3])[GeH3]", "free_energy_at_25_C_kJ_per_mol": {"ωB97M-V": -103.5, "PBE0-D3(BJ)": -81.3, "r²SCAN-D4": -95.9, "LC-ωPBE-D3(BJ)": -87.3, "CCSD(T)": -98.4, "ωB97M-V in C-PCM": -108.6}, "energy_without_thermal_terms_by_ωB97M-V_kJ_per_mol": -84.4}, "other_saddles_or_held_points": {"about": "These are the structures' own B3LYP-D4 energies, with no thermal terms, above the reactants' complex. None is on the paths above.", "list": [{"between": ["the reactants' complex", "intermediate 3"], "is_a_saddle": true, "energy_kJ_per_mol": 96.0, "changing_bonds_ang": ["O–H 1.50", "Si–O 1.83", "O–H 1.51", "O–H 1.04", "O–H 1.27", "O–H 1.04", "O–H 1.16"]}]}, "starts_in_the_search": 8835, "doubts": ["Some of these results are doubtful; see the notes after them."], "series": ["SiH₂(OH) bound to a larger piece of Si or SiGe, in which what changes is the group that leaves", "SiH₂(OH)–Si(SiH₃)(GeH₃)₂ with each etchant"], "structures_ang": {"the separate cluster": ["O 0.926 -2.848 -0.877", "Si 1.531 -1.292 -0.911", "Si -0.009 0.227 -0.011", "Si 0.881 2.394 -0.012", "Ge -2.026 0.162 -1.299", "Ge -0.486 -0.453 2.234", "H 0.564 -3.176 -0.039", "H 1.805 -1.030 -2.345", "H 2.819 -1.220 -0.166", "H 2.142 2.446 0.775", "H -0.087 3.348 0.592", "H 1.176 2.843 -1.399", "H -3.086 1.110 -0.699", "H -1.758 0.593 -2.756", "H -2.608 -1.266 -1.314", "H 0.783 -0.387 3.109", "H -1.008 -1.906 2.251", "H -1.561 0.455 2.867"], "the reactants' complex": ["O -0.944 2.048 0.638", "Si 0.153 1.518 1.771", "Si 1.022 -0.592 1.238", "Si 2.740 -1.101 2.748", "Ge 1.922 -0.570 -0.982", "Ge -0.662 -2.292 1.425", "O -2.996 0.445 0.165", "O 0.096 2.716 -1.830", "O -2.170 -0.901 -2.034", "O -1.245 1.126 -3.607", "H -1.737 1.456 0.463", "H 1.236 2.534 1.781", "H -0.471 1.481 3.123", "H 3.314 -2.438 2.440", "H 3.835 -0.096 2.676", "H 2.226 -1.127 4.144", "H 0.809 -0.758 -2.032", "H 2.950 -1.708 -1.163", "H 2.634 0.770 -1.270", "H -1.111 -2.787 0.035", "H -0.118 -3.507 2.208", "H -1.905 -1.763 2.173", "H -0.601 0.819 -4.264", "H -1.806 -0.197 -2.630", "H 1.017 2.415 -1.785", "H -0.280 2.497 -0.944", "H -2.720 -0.088 -0.628", "H -1.395 -1.412 -1.752", "H -3.066 -0.198 0.888", "H -0.727 1.707 -2.993"], "saddle 1": ["O -0.947 -1.901 -0.414", "Si 0.692 -1.501 -0.541", "Si -0.049 0.971 -1.554", "Si 1.834 2.231 -2.184", "Ge -0.819 2.242 0.346", "Ge -1.655 1.614 -3.233", "O 1.207 -2.909 0.393", "O 0.158 -0.618 3.400", "O -2.081 -1.036 1.987", "O 1.479 -2.675 2.831", "H -1.516 -1.388 -1.008", "H 1.353 -1.827 -1.822", "H 1.369 -0.584 0.403", "H 2.397 1.773 -3.490", "H 2.942 2.086 -1.191", "H 1.611 3.701 -2.331", "H 0.077 2.000 1.594", "H -2.249 1.822 0.791", "H -0.883 3.787 0.184", "H -1.836 3.143 -3.450", "H -1.302 1.039 -4.633", "H -3.075 1.073 -2.913", "H -0.699 -0.730 2.897", "H 0.841 -3.773 0.143", "H 0.570 0.174 3.017", "H -2.454 -0.174 1.742", "H -1.724 -1.396 1.142", "H 0.962 -1.794 3.093", "H 1.378 -2.806 1.762", "H 2.421 -2.544 3.038"], "intermediate 1": ["O -2.060 -0.201 1.779", "Si -1.617 1.240 2.463", "Si 1.101 -0.798 -0.951", "Si 2.692 -1.931 -2.263", "Ge 0.793 -2.536 0.691", "Ge 2.673 0.536 0.299", "O -1.269 3.052 -0.983", "O -0.587 2.115 1.508", "O -3.383 -0.310 -0.630", "O -1.508 0.729 -2.030", "H -1.426 -0.943 1.809", "H -2.852 2.034 2.544", "H -0.969 0.979 3.766", "H 2.081 -3.056 -3.037", "H 3.308 -1.034 -3.290", "H 3.848 -2.541 -1.532", "H -0.059 -2.074 1.917", "H 0.017 -3.764 0.138", "H 2.076 -3.127 1.346", "H 2.012 1.309 1.487", "H 3.861 -0.209 0.975", "H 3.329 1.660 -0.552", "H -1.406 1.686 -1.660", "H -0.983 2.817 -0.068", "H -0.544 3.576 -1.357", "H 0.355 1.859 1.477", "H -2.970 -0.347 0.265", "H -3.577 -1.230 -0.868", "H -2.284 0.291 -1.510", "H -0.650 0.218 -1.736"], "saddle 2": ["O -0.717 2.400 -0.924", "Si -2.300 2.129 -0.528", "Si 1.034 -1.330 -0.198", "Si 2.618 -3.065 -0.268", "Ge 1.284 -0.457 -2.426", "Ge -0.992 -2.599 -0.459", "O -2.502 0.819 0.462", "O -1.385 0.545 2.976", "O 1.318 2.971 0.854", "O 1.109 0.685 2.141", "H -0.302 1.826 -1.595", "H -3.085 1.930 -1.765", "H -2.711 3.294 0.271", "H 2.551 -3.928 0.950", "H 4.015 -2.537 -0.321", "H 2.486 -3.991 -1.434", "H 2.634 0.280 -2.638", "H 0.194 0.599 -2.782", "H 1.185 -1.504 -3.567", "H -1.334 -3.453 0.790", "H -2.241 -1.692 -0.676", "H -1.016 -3.578 -1.664", "H 0.172 0.660 2.519", "H -2.463 -0.076 0.074", "H -1.864 0.679 2.126", "H 0.579 2.871 0.210", "H 1.099 3.757 1.377", "H -1.671 1.272 3.551", "H 1.210 1.590 1.702", "H 1.096 -0.097 1.241"], "the products' complex": ["O 1.855 -0.264 -1.759", "Si 3.067 -0.567 -0.660", "Si -1.397 -0.797 0.690", "Si -3.256 -0.984 2.103", "Ge -2.108 -0.067 -1.476", "Ge -0.303 -2.915 0.493", "O 0.039 3.067 0.269", "O 2.568 -0.495 0.894", "O 1.830 1.849 1.918", "O 0.794 2.253 -2.224", "H 1.122 -0.897 -1.834", "H 3.596 -1.932 -0.859", "H 4.063 0.483 -0.966", "H -3.967 0.317 2.228", "H -2.855 -1.428 3.465", "H -4.208 -1.984 1.549", "H -1.034 -0.354 -2.546", "H -2.416 1.445 -1.487", "H -3.392 -0.820 -1.885", "H 0.425 -3.300 1.797", "H 0.732 -2.903 -0.652", "H -1.339 -4.014 0.176", "H -0.848 2.712 0.436", "H 0.264 2.768 -0.649", "H 2.291 0.388 1.274", "H 1.179 2.309 1.325", "H 2.575 2.462 2.004", "H -0.452 0.197 1.259", "H 0.011 2.123 -2.780", "H 1.165 1.350 -2.100"], "saddle 3": ["O -0.575 2.422 -0.255", "Si -0.686 1.519 1.217", "Si 0.363 -0.597 1.441", "Si 1.891 -0.606 3.214", "Ge -1.092 -2.484 1.674", "Ge 1.647 -1.053 -0.530", "O -2.115 -0.436 -1.700", "O 1.337 0.872 -3.866", "O -0.991 1.459 -2.671", "O -2.216 0.804 0.473", "H 0.212 2.987 -0.247", "H 0.613 2.220 1.723", "H -1.483 1.970 2.408", "H 1.239 -0.226 4.499", "H 3.002 0.358 2.981", "H 2.504 -1.950 3.411", "H -0.334 -3.798 1.984", "H -1.903 -2.724 0.379", "H -2.117 -2.276 2.815", "H 2.701 -2.165 -0.308", "H 0.743 -1.515 -1.697", "H 2.413 0.201 -1.020", "H -1.512 -1.193 -1.611", "H -1.535 0.440 -2.278", "H 1.711 1.623 -4.354", "H 1.997 0.667 -3.183", "H -0.117 1.247 -3.106", "H -0.784 1.906 -1.793", "H -2.185 0.004 -0.745", "H -2.727 0.325 1.142"], "intermediate 2": ["O -0.805 -2.060 -0.944", "Si 0.924 -1.514 -1.001", "Si 0.372 0.769 -1.346", "Si 2.043 1.887 -2.546", "Ge 0.264 1.862 0.783", "Ge -1.733 1.225 -2.394", "O 1.032 -2.184 0.607", "O 0.168 -0.081 4.106", "O -2.480 -1.108 0.838", "O -0.683 -1.893 2.442", "H -1.199 -2.008 -1.827", "H 1.172 -2.314 -2.250", "H 2.429 -1.118 -0.876", "H 1.690 3.313 -2.791", "H 2.275 1.257 -3.877", "H 3.343 1.871 -1.818", "H 1.437 1.437 1.701", "H -1.044 1.512 1.531", "H 0.321 3.404 0.669", "H -1.908 2.716 -2.772", "H -1.906 0.409 -3.698", "H -2.916 0.853 -1.470", "H 0.047 -2.036 1.714", "H 1.919 -2.054 0.974", "H 0.756 -0.452 4.784", "H -1.895 -1.424 0.078", "H -1.486 -1.513 1.909", "H 0.712 0.568 3.629", "H -0.349 -1.183 3.085", "H -2.500 -0.141 0.759"], "saddle 4": ["O 1.539 1.614 -0.238", "Si -0.024 1.137 -0.965", "Si -0.616 -1.145 -1.146", "Si -1.179 -1.671 -3.358", "Ge -2.366 -1.931 0.286", "Ge 1.340 -2.429 -0.634", "O 2.161 1.885 2.083", "O 0.001 3.460 2.312", "O -0.637 1.341 0.726", "O 0.538 -0.161 2.673", "H 2.294 1.599 -0.846", "H -1.015 2.127 -1.501", "H 0.766 1.059 -2.290", "H -1.462 -3.125 -3.519", "H -0.077 -1.322 -4.296", "H -2.394 -0.931 -3.799", "H -1.954 -1.863 1.773", "H -2.761 -3.396 -0.015", "H -3.644 -1.073 0.127", "H 2.579 -1.872 -1.373", "H 1.660 -2.397 0.880", "H 1.193 -3.916 -1.032", "H 1.524 2.610 2.335", "H 1.870 1.744 0.878", "H -0.334 2.773 1.676", "H 0.023 4.287 1.808", "H -1.601 1.242 0.745", "H 0.009 0.287 1.962", "H 0.826 -0.998 2.276", "H 1.742 1.067 2.472"], "intermediate 3": ["O 1.439 1.322 -1.125", "Si 1.216 0.865 0.630", "Si -0.726 -0.271 1.351", "Si -1.823 0.991 2.989", "Ge -2.207 -0.316 -0.533", "Ge -0.515 -2.517 2.150", "O -0.187 3.086 -2.172", "O 1.862 -0.305 -3.085", "O 1.164 -2.428 -1.562", "O 2.052 -0.656 0.256", "H 0.842 2.046 -1.497", "H 2.266 1.311 1.602", "H 0.448 2.203 0.695", "H -0.998 1.119 4.223", "H -2.124 2.367 2.507", "H -3.115 0.362 3.382", "H -2.348 1.089 -1.166", "H -1.688 -1.264 -1.639", "H -3.630 -0.789 -0.156", "H 0.519 -2.601 3.297", "H -1.851 -3.067 2.703", "H -0.048 -3.483 1.039", "H -0.171 3.947 -1.724", "H -1.079 2.738 -2.002", "H 2.794 -0.391 -3.338", "H 1.664 0.661 -1.871", "H 1.617 -1.175 -2.672", "H 0.196 -2.453 -1.509", "H 1.443 -1.834 -0.812", "H 2.992 -0.558 0.035"], "saddle 5": ["O -2.565 1.404 -1.264", "Si -0.966 0.905 -0.841", "Si 1.680 0.264 -0.186", "Si 2.803 -1.529 -1.218", "Ge 3.028 2.102 -0.982", "Ge 2.510 0.079 2.072", "O -0.136 -2.489 1.090", "O -1.465 -0.572 -0.123", "O -3.736 -1.138 0.480", "O -4.587 1.317 0.523", "H -2.947 0.975 -2.046", "H -0.714 2.044 0.063", "H -0.400 0.818 -2.205", "H 2.620 -1.514 -2.702", "H 2.265 -2.851 -0.766", "H 4.280 -1.606 -0.996", "H 4.564 1.949 -0.802", "H 2.669 3.442 -0.281", "H 2.822 2.371 -2.498", "H 4.047 -0.088 2.238", "H 2.133 1.309 2.942", "H 1.894 -1.140 2.823", "H 0.472 -2.978 0.511", "H 0.422 -2.194 1.831", "H -2.597 -0.858 0.169", "H -0.840 -1.231 0.304", "H -4.206 -0.246 0.580", "H -3.731 -1.559 1.356", "H -3.885 1.505 -0.157", "H -5.432 1.507 0.087"], "saddle 6": ["O -0.877 -1.585 -0.180", "Si 0.727 -1.360 -0.766", "Si 0.107 1.088 -1.485", "Si 1.972 2.232 -2.328", "Ge -0.550 2.467 0.370", "Ge -1.599 1.574 -3.106", "O 1.228 -2.935 -0.155", "O -0.775 0.240 3.565", "O -1.088 -2.024 2.362", "O 1.047 -3.387 2.456", "H -1.505 -0.894 -0.442", "H 0.991 -1.660 -2.199", "H 1.745 -0.684 0.082", "H 1.736 3.674 -2.631", "H 2.470 1.617 -3.595", "H 3.118 2.190 -1.371", "H -0.475 4.004 0.171", "H 0.330 2.179 1.623", "H -2.004 2.171 0.826", "H -1.785 3.074 -3.464", "H -1.338 0.852 -4.455", "H -2.993 1.081 -2.632", "H -0.978 -1.124 2.833", "H 0.797 -3.694 -0.578", "H -1.620 0.630 3.844", "H -1.078 -1.842 1.357", "H -0.225 -2.578 2.528", "H -0.384 0.900 2.965", "H 1.227 -3.248 1.479", "H 1.779 -2.957 2.925"]}, "notes_on_the_results": {"doubts": ["For saddle 6: the surface is so flat that the vibrations don't confirm it as a saddle."]}, "run_times": ["search by a learned potential (OrbMol-v2) plus a model of solvation (30 atoms): 687 s on 32 vCPUs (AMD EPYC).", "convergence of saddles, with the descents to their ends, by B3LYP-D4 in C-PCM water, in PySCF, 7 runs (30 atoms): 496 to 1,594 s each on 16 vCPUs (AMD EPYC, Intel Xeon).", "relaxation of the lowest candidates by B3LYP-D4 in C-PCM water, in PySCF, 6 runs (30 atoms): 78 to 898 s each on 16 vCPUs (AMD EPYC, Intel Xeon).", "vibrations by B3LYP-D4 in C-PCM water, in PySCF, 11 runs (30 atoms): 674 to 1,047 s each on 32 vCPUs (AMD EPYC, Intel Xeon).", "def2-TZVPD single points in PySCF, in four functionals in SMD water, and in ωB97M-V also in C-PCM and a vacuum, 11 runs (30 atoms): 588 to 907 s each on 8 vCPUs (AMD EPYC, Intel Xeon).", "search by a learned potential (OrbMol-v2) plus a model of solvation, 3 runs (12 to 18 atoms): 23 to 287 s each on 16 vCPUs (AMD EPYC).", "relaxation of the lowest candidates by B3LYP-D4 in C-PCM water, in PySCF (18 atoms): 351 s on 8 vCPUs (Intel Xeon).", "vibrations by B3LYP-D4 in C-PCM water, in PySCF, 2 runs (14 to 18 atoms): 206 to 360 s each on 16 vCPUs (AMD EPYC).", "relaxation of the lowest candidates by B3LYP-D4 in C-PCM water, in PySCF, 4 runs (3 to 14 atoms): 17 to 133 s each on 4 vCPUs (AMD EPYC).", "vibrations by B3LYP-D4 in C-PCM water, in PySCF, 3 runs (3 to 12 atoms): 7 to 235 s each on 4 vCPUs (AMD EPYC, Intel Xeon).", "search by a learned potential (OrbMol-v2) plus a model of solvation, 2 runs (3 to 7 atoms): 10 to 135 s each on 4 vCPUs (AMD EPYC).", "def2-TZVPD single points in PySCF, in four functionals in SMD water, and in ωB97M-V also in C-PCM and a vacuum, 5 runs (3 to 18 atoms): 18 to 331 s each on 4 vCPUs (AMD EPYC, Intel Xeon)."]}